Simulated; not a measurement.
{"formula": "Ba2Au6GaGe", "space_group": "Immm", "property": "optical response and colour of a metal", "method": {"name": "r²SCAN", "program": "dft", "known_error": "In our tests on 21 metals, its reflectance near 633 nm missed the measured one by 4 percentage points in the median, but by 19 to 28 in copper, TiN and AuAl₂, and in an earlier test by 38 in VN."}, "notes": ["The spectrum is that of independent particles, without local fields or spin–orbit coupling. The free electrons' damping isn't calculated, but taken as 0.1 eV. The transitions between bands are smeared by 0.1 eV, and their lifetimes, which would smooth peaks and dips, are left out.", "A reflectance is a flat surface's at normal incidence, and the colour is that of its mirror reflection in daylight. They and ε are means over polarisations. The film is free-standing and has that mean ε, and the sunlight is AM1.5G. The sphere is far smaller than the wavelength, and a value for a range is a mean over photon energy. The dip is the lowest clear local minimum from 390 to 750 nm, and its place is only rough.", "r²SCAN puts the filled d bands of Au too high, so any transitions from them begin too low, in a true metal by some tenths of an eV.", "The lowest plasmon is taken as the first energy at which ε₁ rises through zero with an ε₂ under 2, or under 5 if that zero is sharp. The strongest peak of energy loss can lie far higher. Over 8 eV ε₁ often grazes zero, so the plasmon can be many eV wide, and another zero could have counted. Its energy hasn't been tested against measurement."], "values": {"unscreened_plasma_energy_of_free_electrons_eV": 4.37, "polarisation_of_plasmon_and_onset": "none, as they are those of the mean ε", "lowest_plasmon_eV": 10.28, "interband_onset_eV": null, "reflectance_percent": {"450 nm": 40, "550 nm": 50, "633 nm": 56, "650 nm": 56}, "permittivity_at_633_nm": {"ε1": -5.5, "ε2": 12}, "dip_in_reflectance": {"wavelength_nm": 440, "reflectance_percent": 40}, "interband_ε2": {"0.5 eV": 50, "0.75 eV": 42, "1 eV": 30, "1.25 eV": 17, "1.5 eV": 15, "2 eV": 11, "3 eV": 9.6, "5 eV": 4.9}, "plasmonic_quality_−ε1/ε2_at_633_nm": 0.45, "colour_CIELAB": {"L*": 76, "a*": 2, "b*": 11, "C*": 11}, "sunlight_absorbed_by_an_opaque_piece_percent": 41, "daylight_through_a_10_nm_film_percent": 40, "width_of_hyperbolic_range_eV": 0.0, "absorption_of_a_small_sphere_in_water_um2_per_um3": {"400 to 700 nm": 25, "700 to 1350 nm": 7.4}, "mean_interband_ε2_from_800_to_2500_nm": 29}, "structure": {"cell": {"a": 7.004, "b": 7.019, "c": 10.23}, "sites": [["Ba", "4i", 0, 0, 0.2121], ["Au", "4j", 0.5, 0, 0.2494], ["Au", "8n", 0.2977, 0.2962, 0], ["Ga", "2b", 0, 0.5, 0.5], ["Ge", "2d", 0.5, 0, 0.5]], "relaxed_in": "r²SCAN", "starting_structure": "a calculated one from the Alexandria database"}, "ground_state": {"method": "r²SCAN", "program": "dft", "energy_above_hull_meV_per_atom": 85, "magnetic_order": "none"}, "notes_on_the_results": {"notes": ["The free electrons' plasma energy is 4.37 eV (4.3 along a, 4.3 along b and 4.5 along c). The mean ε₁ first rises through zero at 2.73 eV, but with an ε₂ of 8.5 that is too damped to count as a plasmon. The lowest zero that is sharp, or has little loss, is the plasmon at 10.28 eV.", "The mean ε₂ of the transitions between bands is already over 1 at 0.3 eV, the lowest energy that is looked at, so no onset is given. A clear window, in which it stays under 1 just above the plasmon, is looked for only where the plasmon lies under 5 eV.", "At 633 nm, by axis, ε is −10 + 14i along a, −1.8 + 11i along b and −4.4 + 11i along c. Depending on the polarisation, it reflects 66% along a, 48% along b and 54% along c, a contrast of 18 points.", "The absorption of a small sphere of it in water has no strong, clear peak between 0.5 and 5 eV, but rises to 84 μm² per μm³ by 5 eV. The sphere's plasmon needs ε₁ near −3.5 and a small ε₂.", "From 7.01 eV to 7.79 eV, ε₁ is negative for one polarisation and positive for another, and that is the widest of several such stretches. But to count as hyperbolic it has to be larger in size than ε₂ in both, and no such range is 0.05 eV wide. Within that stretch it comes nearest at 7.31 eV, where ε is −0.33 + 3.5i along a, −0.35 + 3.5i along b and 0.33 + 3.3i along c."]}, "run_times": {"this_property": ["r²SCAN single point with independent-particle optics (10 atoms, 6×6×6 k-mesh, 162 bands, k·p interpolation between the k-points): 2.7 min on 4 vCPUs (Intel Xeon)."]}}